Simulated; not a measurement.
{"formula": "Ag3VS4", "space_group": "C2/c", "property": "Bader charges", "method": {"name": "r²SCAN, with Bader's analysis of the density", "program": "our DFT code", "known_error": "In our tests on over 100 crystals, our DFT code's and VASP's mean charges of an element differed by 0.01 e in the median, and by about 0.3 e at most, in perchlorates, where our DFT code's match a calculation with all the electrons."}, "notes": ["A Bader charge is not an oxidation state: in a salt it's usually smaller, and in an alloy it also counts how the atoms share the space.", "Our own script averages the atoms' charges, and gives any maximum of the density on a bond between two like atoms of a non-metal or metalloid to those atoms.", "The remaining notes are on the crystal's structure and ground state.", "r²SCAN puts Cu's and Ag's filled d levels too high, so such a compound's gap is typically 0.6 to 1.1 eV too narrow, and can close."], "caution": "The crystal's structure or ground state is in some doubt; see the notes after the results.", "values": {"mean_charges_e": {"Ag": 0.47, "V": 1.59, "S": -0.75}, "mean_basin_volumes_Å3": {"Ag": 21.1, "V": 9.7, "S": 26.0}}, "structure": {"cell": {"a": 12.321, "b": 5.743, "c": 11.607, "beta": 120.37}, "sites": [["Ag", "4a", 0, 0, 0], ["Ag", "8f", 0.2228, -0.2855, 0.357], ["V", "4e", 0, 0.3258, 0.25], ["S", "8f", 0.0884, 0.4718, 0.9284], ["S", "8f", 0.1368, 0.1026, 0.2327]], "relaxed_in": "r²SCAN", "starting_structure": "a calculated one from the Open Quantum Materials Database"}, "ground_state": {"method": "r²SCAN", "program": "our DFT code", "energy_above_hull_meV_per_atom": 67, "magnetic_order": "none"}, "notes_on_the_results": {"notes": ["The remaining notes are on the crystal's structure and ground state.", "The crystal's relaxation moved far from the starting structure.", "The crystal lies 67 meV per atom above another structure of this formula, one from our own calculations in space group Pmn2_1."]}, "run_times": {"this_property": ["Our DFT code, r²SCAN single point with Bader charges (16 atoms, 120 k-points): 14 s on 16 vCPUs (Intel Xeon)."]}}